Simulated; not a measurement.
{"material": "amorphous In₄₀Ga₃₃Zn₂₇ oxide", "nominal_atomic_percent": {"Ga": 13.95, "In": 16.91, "O": 57.72, "Zn": 11.42}, "how_its_cells_were_made": "The learned potential PET-MAD-S 1.6 cooled 6 melts of about 97 atoms (starting temperature 3100 to 3500 K) at 67 to 76 K/ps, with its pressure corrected to DFT's, to 45% of their starting temperature, and then to 300 K in a few ps. VASP, in r²SCAN+rVV10 without spin, then relaxed each glass's atoms and volume at 0 K. Springs kept the hot anions from pairing. So fast a quench leaves more disorder than a real glass has, and the composition may really crystallise or unmix.", "cells": 5, "density": {"method": "The volume that VASP's r²SCAN+rVV10 gave after the learned potential's quench.", "known_error": "It was 4% from the measured density (root mean square) in 45 oxide glasses and dense films.", "g_per_cm3": 6.0}, "thermal_conductivity": {"method": "Calculated by the harmonic theory of Allen and Feldman, in r²SCAN+rVV10 without spin, by our plane-wave PAW DFT code. That relaxed each cell's atoms again at its volume, to 0.003 eV/Å, and found its force constants by perturbation theory, at 500 eV and Γ. They were interpolated to 4×4×4 wavevectors, with the long-ranged forces of the Born charges. A mode's diffusivity sums its couplings to the others by the heat flux, and we gave that sum's delta function a Gaussian's standard deviation of 0.97 to 1.1 meV, which is four spacings of the lower half of the modes. The modes have Bose–Einstein statistics, and the structure is frozen at every temperature. Anharmonicity, the long free paths of sound waves, any electrons' heat and a film's interfaces are left out.", "known_error": "It usually reads low, and it failed its check on films. For about 55 bulk oxide glasses at room temperature, it gave a median 0.8 of the measured value, and 0.65 to 1.1 for eight in ten. About a quarter of those were measured as diffusivities, which we multiplied by our own heat capacities. For 19 oxide and nitride films the median was 0.8 too, but that range was 0.5 to 1.6, and it predicted the changes between one laboratory's films no better than assuming none. In–Zn and In–Ga–Zn oxides read 0.45 to 0.75, and no oxide of Hf or Zr could be checked. Other temperatures are nearly unchecked, and the cold values can be much lower still, as Si₃N₄'s was at 100 K.", "numerical_tests": "In tests on three to fourteen oxide cells each, other k-points, a higher cutoff or HSE06 moved the value at 300 K by under 2%. Twice the atoms moved Al₂O₃'s by 2%, and SiO₂'s by −1 ± 8%. VASP's force constants, with our own sum, agreed within 3% in two cells.", "cautions": ["Some of these results are doubtful; see the notes after them."], "at_300_k_w_per_m_k": 0.765, "its_standard_error_over_the_cells": 0.02, "by_cell_at_300_k_w_per_m_k": {"1": 0.747, "2": 0.704, "3": 0.772, "4": 0.801, "5": 0.799}, "thermal_diffusivity_at_300_k_mm2_per_s": 0.3, "by_temperature_w_per_m_k": {"100 K": 0.443, "150 K": 0.574, "200 K": 0.663, "250 K": 0.723, "300 K": 0.765, "400 K": 0.815, "500 K": 0.843, "600 K": 0.859}, "notes_on_the_results": {"cautions": ["In cell 3, the Bragg reflections are near or over our limit for a glass, so there may be some crystalline order."]}}, "minimum_thermal_conductivity": {"method": "Cahill and Pohl's formula, for comparison, with the speeds of sound from Voigt's averages of VASP's r²SCAN+rVV10 elastic constants. For those a learned potential proposed how the ions follow a strain.", "known_error": "For about 75 oxides and nitrides, the value at 300 K was a median 1.0 times the measured one, and 0.7 to 1.6 for eight in ten. Such cells' Young's moduli average about a fifth under the measured ones, so the speeds are probably a tenth low.", "longitudinal_and_transverse_speeds_km_per_s": [5.05, 2.57], "at_300_k_w_per_m_k": 0.93, "at_high_temperature_w_per_m_k": 1.0}, "thermodynamics": {"method": "Our harmonic sums over the same r²SCAN+rVV10 modes of our DFT code, at constant volume.", "known_error": "They weren't checked against measurements. They leave out anharmonicity, expansion, the glass transition and the configurational entropy.", "heat_capacity_j_per_g_k": {"100 K": 0.193, "150 K": 0.277, "200 K": 0.342, "250 K": 0.39, "300 K": 0.424, "400 K": 0.467, "500 K": 0.491, "600 K": 0.506}, "vibrational_entropy_at_300_k_j_per_k_and_mole_of_atoms": 21.8, "zero_point_energy_mev_per_atom": 63.0}, "vibrations": {"method": "Our sums over the same harmonic r²SCAN+rVV10 modes and Allen–Feldman diffusivities of our DFT code, with the cells pooled. A participation ratio is 1 where all atoms share a mode's energy equally.", "known_error": "They weren't checked against measurements. In four cells of various glasses, VASP's wavenumbers agreed within about 5 cm⁻¹ (root mean square). So small a cell describes the lowest band poorly, and overstates a localised mode's participation ratio.", "columns": ["per cent of the modes", "their mean diffusivity in mm²/s", "per cent of the conductivity at 300 K", "their mean participation ratio at Γ", "per cent of the infrared intensity at Γ, by the Born charges of every cell"], "by_wavenumber_per_cm": {"0 to 50": [1.8, 0.82, 6.4, 0.17, 0.1], "50 to 100": [9.4, 0.462, 18.3, 0.29, 1.3], "100 to 150": [12.4, 0.394, 20.2, 0.34, 2.0], "150 to 200": [10.1, 0.355, 14.4, 0.38, 3.4], "200 to 250": [8.8, 0.281, 9.6, 0.39, 5.6], "250 to 300": [7.3, 0.202, 5.4, 0.36, 5.5], "300 to 350": [6.5, 0.187, 4.3, 0.31, 8.6], "350 to 400": [5.9, 0.206, 4.0, 0.24, 14.2], "400 to 450": [5.3, 0.221, 3.6, 0.23, 15.5], "450 to 500": [6.1, 0.241, 4.1, 0.25, 15.1], "500 to 550": [6.3, 0.218, 3.5, 0.23, 9.4], "550 to 600": [6.1, 0.199, 2.8, 0.22, 6.3], "600 to 650": [4.9, 0.176, 1.8, 0.18, 4.5], "650 to 700": [4.5, 0.11, 1.0, 0.12, 4.0], "700 to 750": [2.8, 0.085, 0.4, 0.08, 2.9], "750 to 800": [1.6, 0.034, 0.1, 0.04, 1.5], "800 to 850": [0.2, 0.005, 0.0, 0.02, 0.2]}}, "dielectric_response": {"method": "Perturbation theory in r²SCAN+rVV10 by our DFT code, on a shifted 2×2×2 mesh, with the ions' part from the harmonic modes at Γ. One soft mode can dominate that part in a cell, so these are medians over every cell.", "known_error": "These weren't themselves checked against measurements. In 356 oxide cells both constants were a median 2% above those of a method in VASP, whose static constant erred by about 25% against measured oxides. That one was 1.6 to 1.8 times too high for five of nine films with much La or Zr, and only 0.4 to 0.6 of the four highest measured constants, those of Nb₂O₅, SrTa₂O₆, LaLuO₃ and a bismuth borate.", "electronic_dielectric_constant": 4.1, "static_dielectric_constant": 13.6, "mean_born_charges_e": {"Ga": 2.94, "In": 3.19, "O": -2.07, "Zn": 2.14}}, "notes_on_the_results": {"remarks": ["One melt gave no relaxation. The relaxation stalled."]}, "run_times": ["r²SCAN+rVV10 relaxation, perturbation theory with a field and Allen–Feldman sums in our DFT code, 5 runs (97 to 99 atoms): 565 to 734 s each on 16 vCPUs (AMD EPYC, Intel Xeon)."]}